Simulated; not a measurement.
{"film": "amorphous In–Ga–Zn oxide (In:Ga:Zn = 3:2:1)", "defect": "one added H", "method": "Plane-wave PAW DFT in VASP 6.6.1, with the potentials In_d, Ga_d_GW, Zn, O and H, at 450 eV, in a periodic amorphous cell of about 72 metal atoms, made self-consistent at the one k-point (¼, ¼, ¼). Each run begins with a rough one in PBEsol, which in a charged cell gives a BRMIX warning, as it starts from neutral atoms. Every run is a single point at a structure that r²SCAN relaxed in our DFT code, in a cell that a learned potential had quenched. A defect's structure is a minimum from a search about one site. It needn't be the lowest there, nor its charge the stable one. The cell has one defect for about 100 O, and a uniform background cancels any charge. Its O are matched to the perfect film's by the least movement, which also names any vacant site, and a distance from the defect is from the nearest of that site and its H. r²SCAN and LAK are meta-GGAs, and HSE06 is a screened hybrid. A shift is a core electron's binding energy, as XPS sees it, less its element's mean in the perfect cell. An initial-state shift has no hole, and is that of the depth of r²SCAN's 1s level, for the metals too. A shift with the hole comes from the cost in total energy of taking an electron from one atom's O 1s, In 3d, Ga 2p or Zn 2p shell and out of the cell, while the valence electrons relax, without spin, and the atoms and the other core electrons are held. That cost less the 1s level's depth is set against its mean over eight O, or two atoms of that metal, drawn at random from the perfect cell, and the difference is added to the initial-state shift. A defect's cell is aligned with the perfect one on the levels of the half of the atoms that lie furthest from the defect. The atoms described are any hydroxyl's O, the nearest metal to any H on metal and, where electrons are trapped, the nearby metal or pair of metals whose spheres gain most s electrons in r²SCAN. Beside an H, those must also match the metals that hold the electrons in our DFT code. If that leaves no O or no metal, the most changed one is added, which is that within 4 Å whose 1s level the defect moves most, up or down. In, Ga and Zn count as bonded to O within 2.65, 2.35 and 2.5 Å, and to H within 2.45, 2.2 and 2.25, and H to O within 1.3.", "film's_making": "The film is modelled by 8 cubic, periodic and stoichiometric cells of 174 atoms, with no surface and no hydrogen of their own. A learned potential cooled each from a melt, at 10 K/ps from 1,900 to 700 K, at no pressure. r²SCAN relaxed the cells to zero pressure, though a cube keeps a shear stress of about 1 GPa, and aged them: it put a vacancy (neutral, and +2) or a proton at each O, or a hydride beside each metal atom, relaxed, undid that and relaxed again, and kept any form that was over 0.04 eV lower with no O–O or metal–metal bond. A wider search can still find lower ones. A sputtered or ALD film isn't made so, and its structure may differ.", "known_errors": "An initial-state shift can have the wrong sign beside a defect: in our first 450 or so defects, r²SCAN's hole added 0.4 to 1.0 eV at a hydroxyl, and took 0.3 to 1.0 eV from a metal with trapped electrons, 0.2 ± 0.1 from a hydride's metal and 0.1 ± 0.2 from an O beside a vacancy. Beside a charged defect that was alone, with no free carriers, the shifts would be roughly 0.2 eV higher for each positive charge and lower for each negative one, which can be 100% of them, and that isn't added. The few drawn atoms leave the zero of the shifts with a hole unsure by about 0.04 eV, or 8% of a shift of 0.5 eV. In five defects' cells, a cutoff of 600 eV or four k-points moved r²SCAN's shifts by at most 0.01 eV, or 2% of their mean size. Between gases, such shifts were within about 5% of those of PySCF with all electrons, though each metal had only two or three gases. No larger cell was tried, and no second code has repeated a film.", "lab_check": "Against hydroxyls' measured O 1s shifts in eight crystalline hydroxides and oxyhydroxides, r²SCAN's were 14% (0.16 eV) off on average, mostly too small, which passes our bar of 25%. LAK's and HSE06's were 12% off. In amorphous InGaZnO₄, ZnGa₂O₄ and ZnAl₂O₄, seven separations of O 1s from a metal's line, less the same in that metal's own oxide, were 92% (0.23 eV) off in r²SCAN, which misses that bar, though the sources themselves scatter by 0.1 to 0.3 eV. The shifts of metal–metal bonds in GaSe and InSe had the right sign and were 33% too small, but are too few for a test. No shift at a vacancy or a hydride was checked.", "series": "XPS shifts: added H atoms in amorphous In–Ga–Zn oxide (In:Ga:Zn = 3:2:1)", "cell": {"name": "cell 8, site 129", "atoms_with_no_defect": "In36 Ga24 Zn12 O102", "side_Å": 13.08, "film's_density_g/cm³": 6.15}, "charge": "+1", "hydrogen_is": "a hydroxyl", "atoms_within_4_Å_of_the_defect_or_described_below,_by_their_numbers_in_this_cell,_xyz_in_Å": "H 174: 0.00 0.00 0.00; O 109: 0.02 1.00 -0.02; O 106: 0.18 -1.64 -0.27; Ga 39: 1.85 1.20 0.44; Ga 55: -1.00 -1.43 -1.68; Zn 63: -1.77 1.52 -0.77; O 129: -1.55 -0.63 2.02; O 99: 1.71 0.21 2.01; O 121: -2.42 -0.41 -1.16; In 5: -0.09 0.91 2.85; In 26: -0.67 -2.54 1.48; O 117: 2.82 0.74 -1.03; O 108: -0.04 -0.67 -3.10; Zn 60: -3.17 -0.56 0.86; Zn 62: 1.84 -2.76 -0.54; In 17: 1.95 -0.18 -2.86; O 75: 1.71 2.79 1.39; O 92: -3.29 1.54 0.53; O 143: -0.91 2.78 2.37; O 165: 0.96 -2.29 2.87; Ga 45: 2.63 -1.40 2.42; O 167: -1.81 2.16 -2.60; O 141: 3.16 -2.07 0.75; O 107: 2.90 -1.84 -2.00; O 122: -2.21 -3.29 0.22; O 96: -1.39 3.70 -0.50", "atoms": [{"line": "O 1s of atom 109", "is": "a hydroxyl's O", "neighbours_(and_how_many_O_each_metal_has)": "Ga at 1.90 Å (4 O), Zn at 2.00 Å (5 O); H at 1.000 Å", "from_the_defect_Å": 1.0, "in_the_perfect_film": "Ga at 1.85 Å (4 O), Zn at 1.92 Å (5 O), In at 2.39 Å (5 O), In at 2.43 Å (6 O)", "moved_from_there_Å": 0.54, "initial-state_shift_in_r²SCAN_eV": 0.78, "of_which_the_change_from_the_perfect_film_eV": 0.97, "shift_with_the_hole_eV": {"r²SCAN": 1.43, "LAK": 1.56, "HSE06": 1.42}}, {"line": "Ga 2p of atom 39", "is": "the most changed metal within 4 Å", "neighbours": "O at 1.83, 1.85, 1.87 and 1.90 Å; nearest metal In at 3.11 Å", "from_the_defect_Å": 2.25, "in_the_perfect_film": "O at 1.83, 1.85, 1.87 and 1.89 Å; nearest metal In at 2.91 Å", "moved_from_there_Å": 0.09, "initial-state_shift_in_r²SCAN_eV": 0.61, "of_which_the_change_from_the_perfect_film_eV": 0.4, "shift_with_the_hole_eV": {"r²SCAN": 0.64, "LAK": 0.64, "HSE06": 0.68}}], "other_atoms_within_4_Å": {"columns": "the atom (and its neighbours), its distance from the defect in Å, its initial-state shift in r²SCAN, and the change in that from the perfect film, in eV", "rows": ["O 106 (InGaZn) 1.67 0.12 0.32", "Ga 55 (4 O) 2.43 -0.11 0.09", "Zn 63 (5 O) 2.46 -0.04 0.12", "O 129 (In3Zn) 2.62 0.23 -0.10", "O 99 (InGa2) 2.65 0.42 0.33", "O 121 (Ga2Zn2) 2.71 0.07 -0.04", "In 5 (5 O) 2.99 0.77 0.36", "In 26 (5 O) 3.02 0.26 0.12", "O 117 (InGaZn2) 3.10 0.58 0.04", "O 108 (In2Ga) 3.17 0.29 -0.05", "Zn 60 (5 O) 3.33 0.17 0.01", "Zn 62 (4 O) 3.36 0.25 0.12", "In 17 (5 O) 3.47 0.32 0.05", "O 75 (InGa2) 3.55 0.56 0.58", "O 92 (InGaZn2) 3.67 0.51 0.07", "O 143 (In4) 3.77 0.72 0.25", "O 165 (InGa2Zn) 3.80 0.43 0.03", "Ga 45 (5 O) 3.83 0.10 0.07", "O 167 (InGaZn) 3.84 -0.06 0.05", "O 141 (GaZn3) 3.85 0.06 0.07", "O 107 (InGaZn2) 3.97 0.27 0.04", "O 122 (In2Ga) 3.97 0.02 0.06", "O 96 (In2GaZn) 3.98 0.28 0.44"]}, "initial-state_shifts_in_r²SCAN_of_the_cell's_101_O_other_than_a_hydroxyl's": {"mean_change_from_the_perfect_film_of_the_15_within_4_Å_eV": 0.14, "greatest_eV": {"here": 1.3, "at_the_same_sites_in_the_perfect_film": 1.36}, "number_over_+0.8_eV": {"here": 2, "at_the_same_sites_in_the_perfect_film": 2}}, "rough_addition_to_the_shifts_beside_the_defect_if_it_were_alone,_with_no_background_or_free_carriers,_as_a_point_charge_in_the_film's_calculated_static_permittivity_eV": 0.18, "mean_seconds_for_one_hole_on_16_vCPUs,_with_the_last_two_starting_from_r²SCAN's_orbitals": {"the start in PBEsol": 248, "r²SCAN": 396, "LAK": 714, "HSE06": 2704}, "run_times": ["r²SCAN ground state, with core levels and field gradients, in VASP, 2 runs (174 to 175 atoms): 521 to 703 s each on 16 vCPUs (Intel Xeon).", "single points with a core hole in r²SCAN, then LAK, then HSE06, in VASP, 2 runs (175 atoms): 3,657 to 4,470 s each on 16 vCPUs (Intel Xeon).", "LAK ground state, with core levels and field gradients, in VASP (175 atoms): 696 s on 16 vCPUs (Intel Xeon).", "HSE06 ground state, with core levels and field gradients, in VASP (175 atoms): 3,943 s on 16 vCPUs (Intel Xeon)."]}